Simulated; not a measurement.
{"formula": "C15H12N6O3Zn", "space_group": "P-1", "property": "spin–orbit splittings at the band edges", "method": {"name": "r²SCAN with spin–orbit coupling", "program": "dft", "known_error": "In our tests on 11 semiconductors with no atom heavier than tellurium, r²SCAN's split-off energies were typically 5% under the measured ones (in Carrier and Wei, arXiv:cond-mat/0403409), while its gaps are usually too narrow, and its spin splittings have had only one test against measurement (Sakano et al., arXiv:1205.3005)."}, "notes": ["The bands, and so the gap, were made self-consistent with spin–orbit coupling, with no atom moved.", "The crystal has an inversion, which with time reversal keeps every level twofold, so no band's spins are split.", "Coordinates of k are in the reciprocal axes of the conventional cell.", "The remaining notes are on the crystal's structure and ground state.", "The gap in r²SCAN+rVV10 is typically 20 to 30% too narrow, by our tests."], "structure": {"cell": {"a": 7.541, "b": 8.86, "c": 12.232, "alpha": 86.57, "beta": 81.82, "gamma": 85.98}, "sites": [["Zn", "1a", 0, 0, 0], ["Zn", "1g", 0, 0.5, 0.5], ["C", "2i", 0.0206, 0.3777, 0.263], ["C", "2i", 0.0867, 0.1543, 0.5674], ["C", "2i", 0.1335, 0.026, 0.7401], ["C", "2i", 0.1895, 0.7111, 0.1101], ["C", "2i", 0.1602, 0.0298, 0.6247], ["C", "2i", 0.2768, 0.919, 0.5702], ["C", "2i", 0.291, 0.2364, 0.9801], ["C", "2i", 0.3445, 0.9653, 0.29], ["C", "2i", 0.3687, 0.8573, 0.4759], ["C", "2i", 0.3914, 0.418, 0.4036], ["C", "2i", 0.3921, 0.7926, 0.5789], ["C", "2i", 0.4163, 0.8558, 0.3613], ["C", "2i", 0.4274, 0.68, 0.7601], ["C", "2i", 0.4549, 0.255, 0.681], ["C", "2i", 0.4752, 0.6829, 0.645], ["O", "2i", 0.0349, 0.4994, 0.6668], ["O", "2i", 0.143, 0.172, 0.0497], ["O", "2i", 0.213, 0.8378, 0.0323], ["N", "2i", 0.0258, 0.2589, 0.5207], ["N", "2i", 0.1159, 0.0227, 0.8359], ["N", "2i", 0.2783, 0.4986, 0.4473], ["N", "2i", 0.2843, 0.0569, 0.2316], ["N", "2i", 0.3456, 0.3479, 0.7113], ["N", "2i", 0.3805, 0.6827, 0.8546], ["H", "2i", -0.0178, 0.2698, 0.3045], ["H", "2i", 0.0395, 0.6052, 0.8131], ["H", "2i", 0.0873, 0.6398, 0.0897], ["H", "2i", 0.1502, 0.4516, 0.6844], ["H", "2i", 0.1477, 0.7539, 0.1919], ["H", "2i", 0.1664, 0.3735, 0.243], ["H", "2i", 0.1877, 0.1321, 0.1185], ["H", "2i", 0.2744, 0.7954, 0.9633], ["H", "2i", 0.3165, 0.6435, 0.1101], ["H", "2i", 0.2401, 0.2936, 0.9088], ["H", "2i", 0.3501, 0.3177, 0.0256], ["H", "2i", 0.394, 0.1485, 0.9518]], "relaxed_in": "r²SCAN+rVV10", "starting_structure": "a measured one from the Crystallography Open Database"}, "values": {"r²SCAN_gap_without_the_coupling_eV": 3.0, "r²SCAN_gap_with_the_coupling_eV": 3.0, "valence_top_at": "zone-boundary point k = (0, 0.5, 0.5)", "conduction_bottom_at": "zone-boundary point k = (0, 0, 0.5)", "valence_spin_splitting_meV": 0, "valence_spin_splitting_coefficient_α_eV_Å": 0, "conduction_spin_splitting_meV": 0, "conduction_spin_splitting_coefficient_α_eV_Å": 0}, "ground_state": {"method": "r²SCAN+rVV10", "program": "dft", "energy_above_hull_meV_per_atom": 384, "magnetic_order": "none"}, "notes_on_the_results": {"notes": ["Without the coupling, neither edge is a threefold level that lies clear of the other bands, so no split-off energy is given.", "The remaining notes are on the crystal's structure and ground state.", "Its volume ends 5% smaller than in the measured structure from which it began. The calculation leaves out thermal and zero-point expansion."]}, "run_times": {"this_property": ["r²SCAN single point, 2 runs (74 atoms): 8 s (12 k-points) and 23 s (60 k-points) on 16 vCPUs (AMD EPYC).", "r²SCAN single point with band energies, 2 runs (74 atoms, 12 k-points): 29 s (bands at 60 k-points) and 55 s (bands at 84 k-points) on 16 vCPUs (AMD EPYC).", "r²SCAN+SOC single point with band energies (74 atoms, 12 k-points, with a search for the band edges over many further k-points): 43 s on 16 vCPUs (AMD EPYC).", "Together these used 42 vCPU-minutes."]}}